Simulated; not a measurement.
{"formula": "KBSe4", "space_group": "C2/c", "property": "orbital make-up of the electronic states", "method": {"name": "r²SCAN+rVV10, with Löwdin's projections of the states", "program": "our DFT code", "known_error": "In our tests on 61 crystals, our DFT code and VASP agreed within 0.05 eV on a centre and 1 point on a share nine times in ten, but another choice of orbitals often changes a share by 10 to 60% of itself, and typically moves a centre by 0.1 eV, or by 0.3 for an early metal's d and 0.7 for a metal's p."}, "notes": ["Our DFT code projects the states on free atoms' orbitals, made orthogonal by Löwdin's method, and our own script averages over energy, so counts and shares are approximate.", "A shell's centre is the mean energy of the middle 80% of its filled states, over all its element's atoms, and its marks are the means around their 10% and 90% points. Its count includes its share of the bonds, so a formally empty shell has one too.", "Energies are from the valence-band top, and states are counted down to −17 eV. A shell may have gaps between its marks, so its centre is a mean and needn't be a level. Weight in a distant band can pull a mark far out, and the centre too.", "The shares of the highest filled and the lowest empty state are means over any states that are degenerate with them. Those within 0.3 eV can differ, since a flatter band nearby can outweigh that state.", "The rest of the states lies in shells that aren't named, such as most elements' outer s, or in no orbital, as between the atoms. Most metals' empty p shells aren't projected on, so their neighbours' counts and shares take in part of that weight.", "These states are calculated without spin–orbit coupling, which would split Se 4p.", "The remaining notes are on the crystal's structure and ground state.", "The gap in r²SCAN+rVV10 is typically 20 to 30% too narrow, by our tests."], "structure": {"cell": {"a": 7.373, "b": 14.198, "c": 7.406, "beta": 121.86}, "sites": [["K", "4e", 0, 0.1513, 0.25], ["B", "4e", 0, 0.4632, 0.25], ["Se", "8f", 0.1239, 0.3664, 0.1371], ["Se", "8f", 0.257, 0.4615, 0.9692]], "relaxed_in": "r²SCAN+rVV10", "starting_structure": "a calculated one from the Alexandria database"}, "values": {"filled_shells": {"K 3p": {"electrons_per_atom": 6.0, "centre_eV": -13.52, "lower_mark_eV": -13.6, "upper_mark_eV": -13.4}, "B 2p": {"electrons_per_atom": 2.4, "centre_eV": null, "lower_mark_eV": null, "upper_mark_eV": -1.7}, "Se 4p": {"electrons_per_atom": 4.3, "centre_eV": -2.64, "lower_mark_eV": -6.5, "upper_mark_eV": -0.4}}, "shares_within_0.3_eV_of_the_valence_band_top_percent": {"Se 4p": 93, "B 2p": 2, "the rest": 4}, "shares_within_0.3_eV_of_the_conduction_band_bottom_percent": {"Se 4p": 81, "B 2p": 1, "the rest": 18}, "shares_of_the_highest_filled_state_percent": {"Se 4p": 93, "B 2p": 3, "the rest": 3}, "shares_of_the_lowest_empty_state_percent": {"Se 4p": 79, "B 2p": 2, "the rest": 19}}, "ground_state": {"method": "r²SCAN+rVV10", "program": "our DFT code", "energy_above_hull_meV_per_atom": 48, "magnetic_order": "none"}, "notes_on_the_results": {"notes": ["Part of B 2p lies far down, among the s bands, which pull its lower mark down to −13.7 eV, and can pull its centre too, which comes out at −5.98 eV, so neither is given as a value.", "The highest energy at which K 3p holds most of the states is −13.40 eV, with no empty range between that and the next filled states."]}, "run_times": {"this_property": ["Our DFT code, r²SCAN+rVV10 single point with density of states (12 atoms, 100 k-points, 900-point k-mesh for the density of states): 72 s on 16 vCPUs (Intel Xeon)."]}}